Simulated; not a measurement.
{"what": "The passage of one Al atom through graphene with no defect, at 4% biaxial tension.", "series": ["Metals through graphene with no defect, at 4% biaxial tension (the metal changes)", "Al through graphene with no defect, under biaxial tension (the strain changes)"], "method": "Plane-wave PAW DFT in our DFT code, with a smooth cutoff about 390 eV, Gaussian smearing of 0.05 eV, a dipole correction and a search for lower electronic states at each minimum and top. Structures, and every value that names no other method, are from r²SCAN+rVV10 on a shifted 2×2 k-mesh, at its own lattice constant. The values of HSE06+rVV10, rev-vdW-DF2, RPBE are single points at those structures, and not their own minima or saddles. HSE06's rVV10 has our DFT code's own fitted damping. RPBE has no dispersion. Each value under energies includes the change that r²SCAN+rVV10 gave on a shifted 4×4 k-mesh. The periodic cell is neutral, with one guest, and the sheet free-standing, with no substrate, metal film or field. Energies are static, with no zero-point or thermal terms, and with collinear spin and no spin–orbit coupling.", "search": "The learned potential PET-MAD-S 1.6 proposed the structures: it dropped the atom on up to ten spots of each face (or of one, where they're alike) and put it at 16 random places in the sheet, all within 2.3 Å of the cell's middle, and relaxed 4 ways through, of which 1 had its minima relaxed in DFT. The minima and tops given here were then relaxed in r²SCAN+rVV10, with every atom free and the cell fixed, the tops by a climbing elastic band. The atom was also dropped on any of the usual sites that those lacked in r²SCAN+rVV10 itself. The path is the lowest over all those hops, which may be joined through copies by symmetry. Hops that looked far lower than the highest weren't climbed. No path was tried on which the atom stays behind in place of one of the sheet's, so a lower route may exist.", "lab_check": "The barriers are unchecked, as we found no measured one for a metal's passage through a known opening. Against related measurements, mostly on supported sheets or bulk crystals, r²SCAN+rVV10 missed two of our marks. Taking a top under the free atom's energy plus 0.3 eV as passable, it gave 4 of 5 reported outcomes (3 of them inferred with DFT's help), but not the only one that was blocked, Au at bilayer silica. For K on graphene it gave a binding 46% (0.46 eV) stronger, and a height just over 7% lower, than those on graphite, against marks of 25% and 7%. It met our marks on 6 bond lengths in graphene's holes (1.2% off on average; 4 are EXAFS fits of N-doped carbon powders) and on adatoms' sites and magnetism (5 of 6 right, but not Co's site).", "known_errors": "The search can miss a lower path or minimum. A second one, with other random starts and twice the effort, moved 5 of 58 random cases' barriers by over 0.1 eV: one down by 0.4 eV (53%), and four up by 8 to 14%. Another learned potential led DFT to a barrier over 0.1 eV lower in 2 of 27 (by 4 to 5%), and to such a deeper minimum in 1 of 28 (by 7% of its binding). Cells about twice as large moved 10 barriers by 0.05 eV on average (1.5% of their mean, but 45% of the smallest), and their binding energies by up to 7%, though the cases that depend most on the k-mesh weren't among them. In 4 cases VASP, on the same structures, differed by up to 0.02 eV in the barrier (at most 8%) and up to 0.13 eV in the binding energy (29% of that one).", "definitions": "A minimum counts if the guest has pulled none of the sheet's atoms from its place, or else only where no other was found. A landing is the lowest such one that an atom dropped from that side relaxed into, which can lie within the sheet, or at which the proposed paths stopped at over 0.5 Å from the middle on that side, if the way from there has the same top. A barrier is the path's top over that landing, so it leaves out the energy to get away again afterwards. The binding energy is the free atom's and the empty sheet's, less that of the deepest minimum that counts, which needn't lie on the path. A height is over the sheet's middle plane, as that lies about the atom. The solid metal is fcc Al.", "empty_sheet": {"cell": "C72", "unstrained_lattice_constant_A": 2.455, "faces_are_alike": true, "widest_straight_channel_radius_to_the_nuclei_A": 1.47, "buckling_A": 0.0, "cell_moment_muB": {"r²SCAN+rVV10": 0.0, "HSE06+rVV10": 0.0, "rev-vdW-DF2": 0.0, "RPBE": 0.0}, "work_function_of_the_upper_face_eV": 4.6}, "free_atom_moment_muB": {"r²SCAN+rVV10": 1.0, "HSE06+rVV10": 1.0, "rev-vdW-DF2": 1.0, "RPBE": 1.0}, "energies": {"barrier_from_above_eV": {"r²SCAN+rVV10": 7.15, "HSE06+rVV10": 7.48, "rev-vdW-DF2": 7.47, "RPBE": 7.53}, "binding_energy_eV": {"r²SCAN+rVV10": 1.39, "HSE06+rVV10": 1.46, "rev-vdW-DF2": 1.45, "RPBE": 0.98}, "top_over_the_free_atom_eV": {"r²SCAN+rVV10": 5.76, "HSE06+rVV10": 6.02, "rev-vdW-DF2": 6.02, "RPBE": 6.55}, "deepest_minimum_over_the_solid_metal_eV": {"r²SCAN+rVV10": 2.34}, "top_over_the_solid_metal_eV": {"r²SCAN+rVV10": 9.49}}, "agreement": {"barrier_from_above": "The 4 functionals span 0.38 eV (5% of r²SCAN+rVV10's value), and agree on the sign.", "binding_energy": "The 4 functionals span 0.48 eV (35% of r²SCAN+rVV10's value), and agree on the sign.", "top_over_the_free_atom": "The 4 functionals span 0.79 eV (14% of r²SCAN+rVV10's value), and agree on the sign."}, "rates": {"about": "log₁₀ of the passages a second of an atom at the upper landing, by Arrhenius's law with an assumed, and not calculated, attempt frequency of 10¹³ per second. It leaves out getting away on the far side, and the atom's leaving by easier ways.", "at_100_C": {"r²SCAN+rVV10": -83.6, "HSE06+rVV10": -88.0, "rev-vdW-DF2": -87.9, "RPBE": -88.7, "spread_in_decades": 5.1}, "at_400_C": {"r²SCAN+rVV10": -40.5, "HSE06+rVV10": -43.0, "rev-vdW-DF2": -42.9, "RPBE": -43.4, "spread_in_decades": 2.8}}, "landing_from_above": {"height_A": 2.1, "nearest_neighbours_A": {"C": [2.57, 2.57, 2.57, 2.57, 2.57, 2.57]}, "guest_hirshfeld_moment_muB": 0.0, "guest_bader_charge_e": 0.83, "largest_move_of_a_sheet_atom_A": 0.01, "cell_moment_muB": {"r²SCAN+rVV10": 0.0, "HSE06+rVV10": 0.81, "rev-vdW-DF2": 0.0, "RPBE": 0.0}, "about_the_moments": "On so coarse a k-mesh a hybrid can give a sheet with little or no gap a false moment.", "work_function_of_the_upper_face_eV": 3.85}, "top_of_the_path": {"height_A": 1.05, "nearest_neighbours_A": {"C": [1.88, 1.89, 1.98, 2.05]}, "guest_hirshfeld_moment_muB": 0.38, "guest_bader_charge_e": 2.08, "sheet_bonds_opened": ["C–C from 1.47 to 2.72 Å", "C–C from 1.47 to 2.51 Å"], "largest_move_of_a_sheet_atom_A": 1.44, "cell_moment_muB": {"r²SCAN+rVV10": 1.0, "HSE06+rVV10": 1.0, "rev-vdW-DF2": 1.0, "RPBE": 1.0}, "work_function_of_the_upper_face_eV": 4.41, "energy_of_bending_the_sheet_alone_eV": 10.54}, "path": {"about": "From above to below, in r²SCAN+rVV10, without the finer mesh. Energies count from the landing from above, and the images' include the smearing's entropy.", "steps": [{"minimum_eV": 0.0, "height_A": 2.1, "nearest_neighbours_A": {"C": [2.57, 2.57, 2.57, 2.57, 2.57, 2.57]}}, {"hop": "climbed", "top_eV": 6.97, "images_height_A": [2.1, 2.14, 1.55, 1.05, 0.28, -0.47], "images_eV": [0.0, 0.12, 4.74, 6.98, 5.93, 5.55], "images_cell_moment_muB": [0.0, 0.0, 1.0, 1.0, 1.0, 1.0]}, {"minimum_eV": 5.54, "height_A": -0.47, "nearest_neighbours_A": {"C": [1.9, 1.9, 2.01, 2.01]}}, {"hop": "climbed", "top_eV": 5.62, "images_height_A": [-0.47, -0.79, -1.3, -1.75, -2.11, -2.1], "images_eV": [5.55, 5.64, 5.19, 1.59, 0.06, 0.0], "images_cell_moment_muB": [1.0, 1.0, 1.0, 0.0, 0.0, 0.0]}, {"minimum_eV": 0.0, "height_A": -2.1, "nearest_neighbours_A": {"C": [2.57, 2.57, 2.57, 2.57, 2.57, 2.57]}}]}, "structures": {"about": "Cartesian positions in Å, from r²SCAN+rVV10, of the guest and of 24 of the sheet's atoms about its way.", "cell": [[15.318, 0.0, 0.0], [-7.659, 13.265, 0.0], [0.0, 0.0, 14.0]], "empty": ["C 0.00 1.47 0.00", "C 1.28 0.74 0.00", "C -1.28 3.68 0.00", "C 0.00 2.95 0.00", "C 2.55 -2.95 0.00", "C 1.28 -0.74 0.00", "C 2.55 -1.47 0.00", "C 2.55 1.47 0.00", "C 3.83 0.74 0.00", "C 1.28 3.68 0.00", "C 2.55 2.95 0.00", "C 3.83 -0.74 0.00", "C -3.83 0.74 0.00", "C -2.55 -2.95 0.00", "C -1.28 -3.68 0.00", "C -3.83 -0.74 0.00", "C -2.55 -1.47 0.00", "C -2.55 1.47 0.00", "C -1.28 0.74 0.00", "C -2.55 2.95 0.00", "C 0.00 -2.95 0.00", "C 1.28 -3.68 0.00", "C -1.28 -0.74 0.00", "C 0.00 -1.47 0.00"], "landing_from_above": ["Al 0.00 0.00 2.09", "C 0.00 1.49 0.00", "C 1.29 0.74 -0.01", "C -1.28 3.69 0.01", "C 0.00 2.96 0.01", "C 2.56 -2.95 0.00", "C 1.29 -0.74 -0.01", "C 2.56 -1.48 0.01", "C 2.56 1.48 0.01", "C 3.83 0.74 0.00", "C 1.28 3.69 0.00", "C 2.56 2.95 0.00", "C 3.83 -0.74 0.00", "C -3.84 0.74 0.00", "C -2.56 -2.95 0.00", "C -1.28 -3.69 0.00", "C -3.84 -0.74 0.00", "C -2.56 -1.48 0.00", "C -2.56 1.48 0.01", "C -1.29 0.74 -0.01", "C -2.56 2.95 0.01", "C 0.00 -2.96 0.00", "C 1.28 -3.69 0.00", "C -1.29 -0.74 -0.01", "C 0.00 -1.48 -0.01"], "top_of_the_path": ["Al -0.05 0.27 1.41", "C 0.49 2.06 1.22", "C 1.61 1.41 0.98", "C -1.24 3.73 0.25", "C 0.13 3.21 0.51", "C 2.52 -3.00 0.03", "C 1.14 -1.00 0.45", "C 2.47 -1.53 0.23", "C 2.75 1.69 0.30", "C 3.88 0.78 0.12", "C 1.37 3.85 0.10", "C 2.67 3.12 0.05", "C 3.78 -0.72 0.17", "C -3.88 0.68 -0.06", "C -2.63 -3.05 -0.18", "C -1.33 -3.78 -0.18", "C -3.91 -0.81 -0.12", "C -2.67 -1.61 -0.15", "C -2.60 1.36 0.10", "C -1.47 0.49 0.18", "C -2.51 2.90 0.17", "C -0.05 -3.08 -0.11", "C 1.25 -3.76 -0.06", "C -1.44 -0.91 -0.02", "C -0.09 -1.67 0.06"]}, "run_times": ["relaxation with r²SCAN+rVV10 in our DFT code (2 atoms): 4 s on 8 vCPUs (AMD EPYC).", "starting structures, relaxed by the learned potential PET-MAD-S 1.6 (72 atoms): 54 s on 4 vCPUs (AMD EPYC).", "r²SCAN+rVV10 relaxations in our DFT code, with searches for lower electronic states, 7 runs (72 to 73 atoms): 68 to 200 s each on 16 vCPUs (AMD EPYC).", "a search for resting places and paths, by the learned potential PET-MAD-S 1.6 (73 atoms): 322 s on 8 vCPUs (Intel Xeon).", "r²SCAN+rVV10 climbing elastic band in our DFT code, with a search for lower electronic states at its top, 2 runs (73 atoms): 578 to 707 s each on 16 vCPUs (AMD EPYC).", "single points in our DFT code, with searches for lower electronic states, by r²SCAN+rVV10, rev-vdW-DF2, RPBE, 4 runs (1 to 73 atoms): 145 to 382 s each on 16 vCPUs (AMD EPYC).", "HSE06+rVV10 single point in our DFT code, started from r²SCAN+rVV10's, with searches for lower electronic states, 4 runs (1 to 73 atoms): 19 to 35 s each on one H200.", "single points in our DFT code, with searches for lower electronic states, by r²SCAN+rVV10 (72 atoms): 108 s on 16 vCPUs (AMD EPYC).", "r²SCAN+rVV10 relaxation of the solid metal in our DFT code (1 atoms): 6 s on 8 vCPUs (AMD EPYC)."]}